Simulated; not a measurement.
{"series": "Mo in place of Co at the interfaces of CoSi2 (fluorite)", "what_changes": "the other material or the faces that meet", "about": "These values are gathered from the members' own records, and the series may have further members that aren't given here. A pair of members is compared in the methods that have both. The methods disagree on it if two put it in opposite orders, each by more than any stated margin, and it's otherwise too close to tell if one is within that margin. Signs are counted likewise. A percentage is null where the mean size is within the margin. Agreement between methods doesn't show that they're right.", "quantities": [{"quantity": "segregation energy, in eV: the guest's lowest form at the interface less its lowest in the bulk, so negative where it's bound", "methods_and_checks": [{"for": ["coincidence interface of Si-terminated CoSi2(111) with two sheets of graphene"], "about": "r²SCAN+rVV10 relaxations, from a learned potential's search, with the other methods as single points on those structures, scaled to their own lattices. They're at 0 K, with one guest in a small periodic cell. A guest is kept to its named sort of site, in the bulk too, though it may prefer another. In our tests on 6 cases at interfaces, twice the area moved the lowest segregation energy by 0.04 eV on average (8% of the mean size, and at most 0.11 eV), and the change in the work of separation by 0.07 eV on average (8% of the mean size, and at most 0.18 eV). Harder searches on other potentials found a form over 0.05 eV lower, in the bulk or at the interface, in none of 20 random cases, and on the faces in 4 of 20. None of those tests had a compound wire or SiO2. Too few measurements could be compared to pass or fail our segregation energies at interfaces. Against the only one, a loosely measured enthalpy at Al's interface with Al₂O₃, r²SCAN bound the guest too weakly, by 57% of the measured size."}, {"for": ["coincidence interface of Si-terminated CoSi2(111) with β-Si3N4(0001)", "coincidence interface of Si-terminated CoSi2(111) with N-terminated WC-type TaN(0001)", "coincidence interface of Si-terminated CoSi2(111) with Ru(0001)", "coincidence interface of Si-terminated CoSi2(111) with Ta-terminated WC-type TaN(0001)"], "about": "r²SCAN relaxations, from a learned potential's search, with the other methods as single points on those structures, scaled to their own lattices. They're at 0 K, with one guest in a small periodic cell. A guest is kept to its named sort of site, in the bulk too, though it may prefer another. In our tests on 6 cases at interfaces, twice the area moved the lowest segregation energy by 0.04 eV on average (8% of the mean size, and at most 0.11 eV), and the change in the work of separation by 0.07 eV on average (8% of the mean size, and at most 0.18 eV). Harder searches on other potentials found a form over 0.05 eV lower, in the bulk or at the interface, in none of 20 random cases, and on the faces in 4 of 20. None of those tests had a compound wire or SiO2. Too few measurements could be compared to pass or fail our segregation energies at interfaces. Against the only one, a loosely measured enthalpy at Al's interface with Al₂O₃, r²SCAN bound the guest too weakly, by 57% of the measured size."}], "members": [{"member": "coincidence interface of Si-terminated CoSi2(111) with two sheets of graphene", "note": "A form at the interface that relaxed about 0.6 eV lower isn't counted, since in it the host slid or rebuilt.", "r²SCAN+rVV10": -0.68, "rev-vdW-DF2": -0.53, "RPBE+D4": -1.12}, {"member": "coincidence interface of Si-terminated CoSi2(111) with β-Si3N4(0001)", "note": "This cell is only 7.5 Å wide, so its energies depend on the coverage. ", "r²SCAN": -1.3, "PBEsol": -1.06, "RPBE": -1.08}, {"member": "coincidence interface of Si-terminated CoSi2(111) with N-terminated WC-type TaN(0001)", "r²SCAN": -2.2, "PBEsol": -2.07, "RPBE": -2.11}, {"member": "coincidence interface of Si-terminated CoSi2(111) with Ru(0001)", "r²SCAN": -1.68, "PBEsol": -1.61, "RPBE": -1.59}, {"member": "coincidence interface of Si-terminated CoSi2(111) with Ta-terminated WC-type TaN(0001)", "r²SCAN": -1.5, "PBEsol": -1.45, "RPBE": -1.52}], "agreement": {"margin": 0.05, "all methods": {"on_each_member's_sign": {"agree": 5, "disagree": 0}, "on_each_pair's_order": {"agree": 6, "disagree": 0}}, "PBEsol against r²SCAN": {"on_each_member's_sign": {"agree": 4, "disagree": 0}, "on_each_pair's_order": {"agree": 6, "disagree": 0}, "mean_difference": 0.123, "mean_absolute_difference_as_percent_of_the_mean_size": 7.3, "mean_absolute_difference_in_changes_between_members_as_percent_of_their_mean_size": 21.9}, "RPBE against r²SCAN": {"on_each_member's_sign": {"agree": 4, "disagree": 0}, "on_each_pair's_order": {"agree": 6, "disagree": 0}, "mean_difference": 0.095, "mean_absolute_difference_as_percent_of_the_mean_size": 6.3, "mean_absolute_difference_in_changes_between_members_as_percent_of_their_mean_size": 25.0}}}, {"quantity": "change in the ideal work of separation, in eV for each guest, when the interface is parted into two free faces, with the guest on the face of the wire", "methods_and_checks": [{"for": ["coincidence interface of Si-terminated CoSi2(111) with two sheets of graphene"], "about": "r²SCAN+rVV10 relaxations, from a learned potential's search, with the other methods as single points on those structures, scaled to their own lattices. They're at 0 K, with one guest in a small periodic cell. A guest is kept to its named sort of site, in the bulk too, though it may prefer another. In our tests on 6 cases at interfaces, twice the area moved the lowest segregation energy by 0.04 eV on average (8% of the mean size, and at most 0.11 eV), and the change in the work of separation by 0.07 eV on average (8% of the mean size, and at most 0.18 eV). Harder searches on other potentials found a form over 0.05 eV lower, in the bulk or at the interface, in none of 20 random cases, and on the faces in 4 of 20. None of those tests had a compound wire or SiO2. This sort missed its lab check, of the sign of a guest's effect on adhesion. With the guest in the lowest form that counted on either face, r²SCAN (in some cases r²SCAN+rVV10) had the right sign in 12 of 13 cases where it lowers a measured adhesion, and in 6 of 11 where it raises one (3 of 11 before we found values on oxides' faces unsound, and stopped counting them). With the guest kept on the wire's face those were 9 of 13 and 9 of 11. Most of the measurements are loose, and a bare face can be far more reactive than a real one."}, {"for": ["coincidence interface of Si-terminated CoSi2(111) with β-Si3N4(0001)", "coincidence interface of Si-terminated CoSi2(111) with N-terminated WC-type TaN(0001)", "coincidence interface of Si-terminated CoSi2(111) with Ru(0001)", "coincidence interface of Si-terminated CoSi2(111) with Ta-terminated WC-type TaN(0001)"], "about": "r²SCAN relaxations, from a learned potential's search, with the other methods as single points on those structures, scaled to their own lattices. They're at 0 K, with one guest in a small periodic cell. A guest is kept to its named sort of site, in the bulk too, though it may prefer another. In our tests on 6 cases at interfaces, twice the area moved the lowest segregation energy by 0.04 eV on average (8% of the mean size, and at most 0.11 eV), and the change in the work of separation by 0.07 eV on average (8% of the mean size, and at most 0.18 eV). Harder searches on other potentials found a form over 0.05 eV lower, in the bulk or at the interface, in none of 20 random cases, and on the faces in 4 of 20. None of those tests had a compound wire or SiO2. This sort missed its lab check, of the sign of a guest's effect on adhesion. With the guest in the lowest form that counted on either face, r²SCAN (in some cases r²SCAN+rVV10) had the right sign in 12 of 13 cases where it lowers a measured adhesion, and in 6 of 11 where it raises one (3 of 11 before we found values on oxides' faces unsound, and stopped counting them). With the guest kept on the wire's face those were 9 of 13 and 9 of 11. Most of the measurements are loose, and a bare face can be far more reactive than a real one."}], "members": [{"member": "coincidence interface of Si-terminated CoSi2(111) with two sheets of graphene", "note": "A form at the interface that relaxed about 0.6 eV lower isn't counted, since in it the host slid or rebuilt.", "r²SCAN+rVV10": -0.03, "rev-vdW-DF2": -0.01, "RPBE+D4": 0.06}, {"member": "coincidence interface of Si-terminated CoSi2(111) with β-Si3N4(0001)", "note": "This cell is only 7.5 Å wide, so its energies depend on the coverage. So its faces are metastable, and the value of a guest that disturbs them is unsure by up to about 0.8 eV. ", "r²SCAN": 0.47, "PBEsol": 0.42, "RPBE": 0.4}, {"member": "coincidence interface of Si-terminated CoSi2(111) with N-terminated WC-type TaN(0001)", "note": "The clean CoSi2 parts more easily within itself, so this isn't where the joint would break, and its own atoms may also gain by staying on the other face. So its faces are metastable, and the value of a guest that disturbs them is unsure by up to about 1.6 eV.", "r²SCAN": 1.44, "PBEsol": 1.56, "RPBE": 1.57}, {"member": "coincidence interface of Si-terminated CoSi2(111) with Ru(0001)", "note": "The clean CoSi2 parts more easily within itself, so this isn't where the joint would break, and its own atoms may also gain by staying on the other face.", "r²SCAN": 0.9, "PBEsol": 1.08, "RPBE": 1.03}, {"member": "coincidence interface of Si-terminated CoSi2(111) with Ta-terminated WC-type TaN(0001)", "note": "The clean CoSi2 parts more easily within itself, so this isn't where the joint would break, and its own atoms may also gain by staying on the other face.", "r²SCAN": 0.73, "PBEsol": 0.93, "RPBE": 0.97}], "agreement": {"margin": 0.05, "all methods": {"on_each_member's_sign": {"agree": 4, "disagree": 0, "too_close_to_tell": 1}, "on_each_pair's_order": {"agree": 6, "disagree": 0}}, "PBEsol against r²SCAN": {"on_each_member's_sign": {"agree": 4, "disagree": 0}, "on_each_pair's_order": {"agree": 6, "disagree": 0}, "mean_difference": 0.113, "mean_absolute_difference_as_percent_of_the_mean_size": 15.5, "mean_absolute_difference_in_changes_between_members_as_percent_of_their_mean_size": 26.3}, "RPBE against r²SCAN": {"on_each_member's_sign": {"agree": 4, "disagree": 0}, "on_each_pair's_order": {"agree": 6, "disagree": 0}, "mean_difference": 0.108, "mean_absolute_difference_as_percent_of_the_mean_size": 16.1, "mean_absolute_difference_in_changes_between_members_as_percent_of_their_mean_size": 30.2}}}, {"quantity": "change in the ideal work of separation, in eV for each guest, when the interface is parted into two free faces, with the guest on the face of the other material", "methods_and_checks": ["r²SCAN relaxations, from a learned potential's search, with the other methods as single points on those structures, scaled to their own lattices. They're at 0 K, with one guest in a small periodic cell. A guest is kept to its named sort of site, in the bulk too, though it may prefer another. In our tests on 6 cases at interfaces, twice the area moved the lowest segregation energy by 0.04 eV on average (8% of the mean size, and at most 0.11 eV), and the change in the work of separation by 0.07 eV on average (8% of the mean size, and at most 0.18 eV). Harder searches on other potentials found a form over 0.05 eV lower, in the bulk or at the interface, in none of 20 random cases, and on the faces in 4 of 20. None of those tests had a compound wire or SiO2. This sort missed its lab check, of the sign of a guest's effect on adhesion. With the guest in the lowest form that counted on either face, r²SCAN (in some cases r²SCAN+rVV10) had the right sign in 12 of 13 cases where it lowers a measured adhesion, and in 6 of 11 where it raises one (3 of 11 before we found values on oxides' faces unsound, and stopped counting them). With the guest kept on the wire's face those were 9 of 13 and 9 of 11. Most of the measurements are loose, and a bare face can be far more reactive than a real one."], "members": [{"member": "coincidence interface of Si-terminated CoSi2(111) with N-terminated WC-type TaN(0001)", "note": "The clean CoSi2 parts more easily within itself, so this isn't where the joint would break, and its own atoms may also gain by staying on the other face. So its faces are metastable, and the value of a guest that disturbs them is unsure by up to about 1.6 eV.", "r²SCAN": 0.14, "PBEsol": 0.18, "RPBE": 0.52}, {"member": "coincidence interface of Si-terminated CoSi2(111) with Ru(0001)", "note": "The clean CoSi2 parts more easily within itself, so this isn't where the joint would break, and its own atoms may also gain by staying on the other face.", "r²SCAN": 1.89, "PBEsol": 2.09, "RPBE": 2.0}, {"member": "coincidence interface of Si-terminated CoSi2(111) with Ta-terminated WC-type TaN(0001)", "note": "The clean CoSi2 parts more easily within itself, so this isn't where the joint would break, and its own atoms may also gain by staying on the other face.", "r²SCAN": 1.92, "PBEsol": 2.46, "RPBE": 2.07}], "agreement": {"margin": 0.05, "all methods": {"on_each_member's_sign": {"agree": 3, "disagree": 0}, "on_each_pair's_order": {"agree": 2, "disagree": 0, "too_close_to_tell": 1}}, "PBEsol against r²SCAN": {"on_each_member's_sign": {"agree": 3, "disagree": 0}, "on_each_pair's_order": {"agree": 2, "disagree": 0, "too_close_to_tell": 1}, "mean_difference": 0.26, "mean_absolute_difference_as_percent_of_the_mean_size": 19.7, "mean_absolute_difference_in_changes_between_members_as_percent_of_their_mean_size": 28.1}, "RPBE against r²SCAN": {"on_each_member's_sign": {"agree": 3, "disagree": 0}, "on_each_pair's_order": {"agree": 2, "disagree": 0, "too_close_to_tell": 1}, "mean_difference": 0.213, "mean_absolute_difference_as_percent_of_the_mean_size": 16.2, "mean_absolute_difference_in_changes_between_members_as_percent_of_their_mean_size": 15.2}}}]}